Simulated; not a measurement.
{"formula": "HgCdNiF6", "space_group": "P-31c", "property": "relaxed structure and formation energy", "method": {"name": "r²SCAN+U (U = 2.4 eV on Ni)", "program": "dft", "known_error": "On oxides and halides with a U in our tests, it missed measured formation enthalpies by 0.03 eV per atom and volumes by 1% on average. Its competing phases and elements may have used any of our builds. Put on one zero, their energies agreed within 0.13 meV per atom in nine of ten, but about one magnetic run in fifty ended in another state."}, "notes": ["A learned potential took the relaxation's first steps, and DFT finished it. No distortion of lower symmetry was looked for, except any that an order of spins or orbitals brings, so the crystal may be unstable against one.", "The values with spin–orbit coupling rest on a further run, with no atom moved and the spins started along c. All the others leave it out.", "The hull is built from a list of measured and predicted phases of these elements, in the same method. Most of those were relaxed by a learned potential and then loosely by DFT, which in a few left the potential's cell as it was.", "The energies of the metals with a U, and of O₂, F₂ and Cl₂, each have a shift that is fitted to measured formation enthalpies.", "In our tests on fluorides of Cr and Co, the method favoured the metal's higher valence by about 0.2 eV per metal atom, which bears on the energy above the hull.", "Our list of phases has no other structure of this formula, so none was compared.", "In our tests on five chlorides and bromides, the gap in r²SCAN with a U was up to 1.5 eV too narrow. We have tested no fluoride, whose gap may be several eV too narrow.", "r²SCAN+U can choose the wrong magnetic order, or give one to a crystal that really has none."], "structure": {"cell": {"a": 5.606, "c": 9.117}, "sites": [["Hg", "2c", "1/3", "2/3", 0.25], ["Cd", "2b", 0, 0, 0], ["Ni", "2d", "2/3", "1/3", 0.25], ["F", "12i", 0.0404, 0.3597, 0.6294]], "relaxed_in": "r²SCAN+U (U = 2.4 eV on Ni)", "before_relaxation": {"source": "a calculated one from the Alexandria database", "space_group": "P-31c", "cell": {"a": 5.677, "c": 9.333}, "sites": [["Hg", "2c", "1/3", "2/3", 0.25], ["Cd", "2b", 0, 0, 0], ["Ni", "2d", "2/3", "1/3", 0.25], ["F", "12i", 0.0408, 0.3602, 0.6301]]}}, "values": {"formation_energy_eV_per_atom": -2.095, "energy_above_hull_meV_per_atom": 54, "band_gap_eV": 2.46, "gap_is_direct": false, "least_direct_gap_eV": 2.52, "density_g_per_cm3": 6.5, "volume_Å3_per_atom": 13.79, "magnetic_order": "antiferromagnetic", "kind_of_order_is_decided_in_this_method": true, "net_moment_μB_per_formula_unit": 0.0, "formation_energy_with_spin_orbit_eV_per_atom": -2.086, "band_gap_with_spin_orbit_eV": 2.41, "dimensions_of_bonding": 3, "is_polar": false, "nearest_neighbours_Å": {"Ni–F": 2.01, "Cd–F": 2.25, "Hg–F": 2.3}, "neighbours": {"Hg": "6 F at 2.30 Å [HgF₆ octahedron, angles 76 to 99°]", "Cd": "6 F at 2.25 Å [CdF₆ octahedron, angles 85 to 95°]", "Ni": "6 F at 2.01 Å [NiF₆ octahedron, angles 84 to 93°]", "F": "1 Ni at 2.01 Å, 1 Cd at 2.25 Å and 1 Hg at 2.30 Å"}, "shortest_distances_of_other_pairs_Å": {"Hg–Ni": 3.24, "Hg–Cd": 3.96, "Cd–Ni": 3.96}, "lowest_mixture_of_other_formulas": [{"formula": "CdF2", "space_group": "Fm-3m", "share_of_atoms": 0.333, "formation_energy_eV_per_atom": -2.509, "structure_is_from": "the Materials Project"}, {"formula": "HgF2", "space_group": "Fm-3m", "share_of_atoms": 0.333, "formation_energy_eV_per_atom": -1.628, "structure_is_from": "the Materials Project"}, {"formula": "NiF2", "space_group": "P4_2/mnm", "share_of_atoms": 0.333, "formation_energy_eV_per_atom": -2.309, "structure_is_from": "the Materials Project"}], "energy_above_that_mixture_meV_per_atom": 54}, "notes_on_the_results": {"notes": ["The lowest orders that were compared lie within 1 meV per magnetic atom of each other, so in this method the crystal would order only below about 10 K, if at all, unless other pairs of spins couple more strongly.", "Through its 6 F, Hg shares edges with 3 Ni, and corners with 6 Cd. Through its 6 F, Cd shares corners with 6 Hg and 6 Ni. Through its 6 F, Ni shares edges with 3 Hg, and corners with 6 Cd.", "The formation energy is relative to solid Hg, hcp Cd, Ni's fitted energy and F₂'s fitted energy.", "Occupations of the d shells' natural orbitals, out of 1 for each spin, with U = 2.4 eV on Ni: Ni, majority 1.00 × 5 and minority 1.00 × 3, 0.10 × 2.", "The band gap is indirect, from a point near k = (0, 0, 0.4) to Γ. At their nearest, the two edges' k-points lie 0.28 Å⁻¹ apart. The least direct gap lies at Γ. Here k is in the reciprocal axes of the conventional cell."]}, "run_times": {"relaxation_and_ground_state": ["The learned potential PET-OMat, first guess at the structure, which DFT may not use (18 atoms): 9 s on 4 vCPUs (AMD EPYC).", "r²SCAN+U single point, 8 runs: from 15 s (18 atoms, 24 k-points, spin-polarised, light settings) to 65 s (36 atoms, 12 k-points, spin-polarised, light settings) on 4 vCPUs (Intel Xeon), summing to 4.5 min.", "r²SCAN+U single point, 3 runs (spin-polarised): from 10 s to 25 s (both of those: 18 atoms, 196 k-points) on 16 vCPUs (Intel Xeon), summing to 51 s.", "r²SCAN+U relaxation (18 atoms, 48 k-points, spin-polarised, 6 steps): 16 s on 16 vCPUs (Intel Xeon).", "r²SCAN+U single point with band energies, 2 runs (18 atoms, 196 k-points, spin-polarised): 26 s (bands at 9 k-points) and 35 s (bands at 51 k-points) on 16 vCPUs (Intel Xeon).", "r²SCAN+U single point with band energies (18 atoms, 24 k-points, bands at 11 k-points, spin-polarised): 39 s on 4 vCPUs (Intel Xeon).", "r²SCAN+U+SOC single point with band energies (18 atoms, 24 k-points, bands at 11 k-points): 41 s on 16 vCPUs (Intel Xeon).", "Together these used 66 vCPU-minutes."]}}